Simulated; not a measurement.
{"formula": "Re6Se7I4", "space_group": "R3c", "property": "point defect", "of": {"defect": "I vacancy", "site": ["I", "6a", 0, 0, 0.1397]}, "method": {"name": "DD-RSH-CAM supercell at one k-point, with the atoms held where r²SCAN+rVV10 left them after a search in PBEsol, and corrected for its size", "program": "VASP 6.6.1, with our DFT code for the band gap and the permittivities, and pydefect 0.10.1 for the correction", "known_error": "Seven anion vacancies' levels were 0.2 eV from measured ones on average."}, "notes": ["Charges from +3 to −1 were calculated, in a supercell of 68 atoms whose images lie 10.3 Å apart. There, at one mean-value k-point, away from Γ, VASP relaxed eleven defect structures with PBEsol, and then, with r²SCAN+rVV10, the best at each charge that the defect held. A relaxation stops, often at its first step in the second functional, once it is predicted to gain under 4 meV more in the first or 8 meV in the second, and that gain is counted. One that runs out of steps may have up to 50 meV left. The size correction (after Kumagai and Oba) uses a static permittivity of 6.3 to 7.3 by axis. Of two sites it is on the one that is lowest at a charge of +1, by 0.37 eV in PBEsol. Its other charges were started only there, and on another site its levels may differ.", "The remaining notes are on the crystal's structure and ground state.", "The gap in r²SCAN+rVV10 is typically 20 to 30% too narrow, by our tests.", "With spin–orbit coupling a gap in r²SCAN+rVV10 is usually too narrow, so it needn't be nearer the real one than the gap without."], "caution": "Some of these results are doubtful; see the notes after them.", "values": {"host_band_gap_eV": 2.88, "stable_charges": [1, 0, -1], "transition_levels": [{"charges": "+1/0", "above_valence_band_eV": 0.67, "below_conduction_band_eV": 2.21}, {"charges": "0/-1", "above_valence_band_eV": 1.46, "below_conduction_band_eV": 1.42}]}, "structure": {"cell": {"a": 10.274, "c": 31.978}, "sites": [["Re", "18b", 0.0175, 0.1544, 0], ["Re", "18b", 0.1561, 0.018, 0.5668], ["Se", "6a", 0, 0, 0.4367], ["Se", "18b", 0.0352, 0.3001, 0.0648], ["Se", "18b", 0.0686, 0.3686, 0.169], ["I", "6a", 0, 0, 0.1397], ["I", "18b", 0.0684, 0.3992, 0.9493]], "relaxed_in": "r²SCAN+rVV10", "starting_structure": "a guess, made by putting other elements into another crystal's structure, and relaxing or resizing it with learned potentials"}, "ground_state": {"method": "r²SCAN+rVV10", "program": "our DFT code", "energy_above_hull_meV_per_atom": 0, "magnetic_order": "none"}, "notes_on_the_results": {"notes": ["VASP then ran DD-RSH-CAM on three of the defect's structures and on the perfect cell, with the atoms held. Those are the states that were stable in r²SCAN or might become so, and the hybrid hasn't tested any other charge. The valence-band top is the perfect cell's highest level, moved by r²SCAN's step from its k-point to the true top, and the gap of 2.9 eV is DD-RSH-CAM's by our DFT code. These values leave out spin–orbit coupling, which narrows the ground state's gap by 0.29 eV. DD-RSH-CAM's share of exact exchange falls from 100% at short range to 15% at long range, which is the inverse of the crystal's electronic permittivity, and is half way between at 0.4 Å. Where a band edge is made of d levels whose shell isn't full, DD-RSH-CAM's gap can be far too wide: by 1 to 3 eV in the monoxides from MnO to NiO (Liu et al., 2020, J. Phys.: Condens. Matter 32, 015502). In our tests it is 0.7 eV too wide in TiO₂, whose shell is empty, and in LiCoO₂, whose cobalt has no moment, it is 6.5 eV where HSE06 gives 4.2.", "As the Fermi level rises through the gap, the defect's charge goes from +1 to 0, then −1. (+1/0) lies 0.67 eV above the valence-band top and 2.21 eV below the conduction-band bottom. (0/−1) lies 1.46 eV above the valence-band top and 1.42 eV below the conduction-band bottom.", "Counting from the valence-band top, the study from r²SCAN+rVV10's energies, in HSE06's gap of 2.5 eV, has (+1/0) at 0.48 eV; (0/−1) at 1.07 eV. That puts (+1/0) 2.01 eV and (0/−1) 1.42 eV below HSE06's conduction-band bottom. Not all of that study's levels are settled.", "At a charge of +1, its 3 nearest Re (at first 2.78 Å away) move about 0.1 Å outwards. At a charge of 0, with one unpaired electron and 70% of the atoms' spin on three Re and three Se, its 3 nearest Re (at first 2.78 Å away) move about 0.05 Å outwards. At a charge of −1, its 3 nearest Re (at first 2.78 Å away) move by under 0.05 Å on average.", "The remaining notes are on the crystal's structure and ground state.", "The ground state's band edges weren't searched for again with spin–orbit coupling, so its gap with that may be too wide."]}, "run_times": {"this_property": ["Our DFT code, r²SCAN DFPT permittivity and Born charges with their ground state (34 atoms, 16 k-points, further k-points of its own for the field's response): 59 s on 16 vCPUs (AMD EPYC).", "Our DFT code, RPA@r²SCAN dielectric matrix at one q-point with its ground state (34 atoms, 1 k-point, 4,065 empty bands, 100 eV screening cutoff): 2.8 min on 16 vCPUs (AMD EPYC).", "Our DFT code, DD-RSH-CAM single point (34 atoms, 2×2×2 k-mesh): 5.8 min on 32 vCPUs (Intel Xeon).", "Our DFT code, DD-RSH-CAM's screened stand-in single point with band energies (34 atoms, 2×2×2 k-mesh, bands at 1 k-point): 6.5 min on 32 vCPUs (Intel Xeon).", "Our DFT code, r²SCAN single point (34 atoms, 16 k-points): 32 s on 4 vCPUs (Intel Xeon).", "Our DFT code, r²SCAN single point (34 atoms, 50 k-points): 42 s on 16 vCPUs (Intel Xeon).", "Our DFT code, r²SCAN single point with band energies, 3 runs (34 atoms): from 26 s (16 k-points, bands at 19 k-points) to 31 s (16 k-points, bands at 14 k-points) on 16 vCPUs, summing to 84 s.", "Our DFT code, HSE06 single point with band energies (34 atoms, 2×2×2 k-mesh, bands at 1 k-point): 7.7 min on 32 vCPUs (Intel Xeon).", "Our DFT code, r²SCAN DFPT Γ-point phonons, permittivity and Born charges with their ground state (34 atoms, 16 k-points, further k-points of its own for the field's response): 8.0 min on 16 vCPUs (Intel Xeon).", "pydefect, finite-size charge corrections, 13 runs: 2 to 4 s each on 4 vCPUs, summing to 31 s.", "Its runs, timed or not, include those on the perfect crystal, and the semilocal search for the defect's structures."]}}